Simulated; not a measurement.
{"film": "amorphous In–Ga–Zn oxide (In:Ga:Zn = 10:1:1)", "defect": "one H in an oxygen vacancy", "method": "Plane-wave PAW DFT in VASP 6.6.1, with the potentials In_d, Ga_d_GW, Zn, O and H, at 450 eV, in a periodic amorphous cell of about 72 metal atoms, made self-consistent at the one k-point (¼, ¼, ¼). Each run begins with a rough one in PBEsol, which in a charged cell gives a BRMIX warning, as it starts from neutral atoms. Every run is a single point at a structure that r²SCAN relaxed in our DFT code, in a cell that a learned potential had quenched. A defect's structure is a minimum from a search about one site. It needn't be the lowest there, nor its charge the stable one. The cell has one defect for about 100 O, and a uniform background cancels any charge. Its O are matched to the perfect film's by the least movement, which also names any vacant site, and a distance from the defect is from the nearest of that site and its H. r²SCAN and LAK are meta-GGAs, and HSE06 is a screened hybrid. A quadrupole coupling, as NMR sees it, is C_Q = eQV_zz/h, where V_zz is the largest principal value in size of the electric field gradient at the nucleus, with the atoms at rest and no spin. η is that tensor's asymmetry, from 0 to 1, and near 1 the sign of C_Q means little. Q is 2.85783 for ²H, −25.58 for ¹⁷O, 772 for ¹¹⁵In, 107 for ⁷¹Ga and 122 for ⁶⁷Zn, in mb (Pyykkö, Mol. Phys. 116, 1328, 2018), the last good to 8%. The cores are frozen, so their polarisation is left out. The atoms described are any H, any hydroxyl's O, the nearest metal to any H on metal and, where electrons are trapped, the nearby metal or pair of metals whose spheres gain most s electrons in r²SCAN. Beside an H, those must also match the metals that hold the electrons in our DFT code. If that leaves no O or no metal, the most changed one is added, which is that within 4 Å whose 1s level the defect moves most, up or down. In, Ga and Zn count as bonded to O within 2.65, 2.35 and 2.5 Å, and to H within 2.45, 2.2 and 2.25, and H to O within 1.3.", "film's_making": "The film is modelled by 7 cubic, periodic and stoichiometric cells of 177 atoms, with no surface and no hydrogen of their own. A learned potential cooled each from a melt, at 30 K/ps from 1,900 to 700 K, at no pressure. Most compositions were cooled more slowly, but those like this one then tend to crystallise. 1 more of this film's cells was dropped for beginning to crystallise. r²SCAN relaxed the cells to zero pressure, though a cube keeps a shear stress of about 1 GPa, and aged them: it put a vacancy (neutral, and +2) or a proton at each O, or a hydride beside each metal atom, relaxed, undid that and relaxed again, and kept any form that was over 0.04 eV lower with no O–O or metal–metal bond. A wider search can still find lower ones. A sputtered or ALD film isn't made so, and its structure may differ.", "known_errors": "Against PySCF's r²SCAN with all electrons in 11 small molecules, the gradients at In, Ga and Zn were on average 10 to 12% too small with the usual potentials, and 2 to 4% with semicore ones, which free the next s and p shells. With either they were about 4% too small at O, and 3% too large at H. In four cells of amorphous InGaZnO₄, semicore potentials raised In's by 10%, Ga's by 9% and Zn's by 4%. No value here is corrected for that. In five defects' cells with the usual potentials, a cutoff of 600 eV or four k-points moved an element's in r²SCAN by under 1% on average. No larger cell was tried, and no second code has repeated a film.", "lab_check": "Against seven measured couplings of Zn, Ga and O in crystalline oxides and hydroxides, r²SCAN's median miss was 20%, which misses our bar of 15%, LAK's 20% and HSE06's 18%. r²SCAN's were 20 to 26% too small at three Ga, 43% at the one Zn, and up to 17% too large at three O. With semicore potentials, which we tried afterwards, its median miss was 18%. We found none at In or H, or in a film.", "series": "Quadrupole couplings: single H atoms in oxygen vacancies in amorphous In–Ga–Zn oxide (In:Ga:Zn = 10:1:1)", "cell": {"name": "cell 3, site 85", "atoms_with_no_defect": "In60 Ga6 Zn6 O105", "side_Å": 13.24, "film's_density_g/cm³": 6.57}, "charge": "−1", "hydrogen_is": "H on metal", "metals_about_the_vacant_site_in_the_perfect_film": "In4", "atoms_within_4_Å_of_the_defect_or_described_below,_by_their_numbers_in_this_cell,_xyz_in_Å": "the vacant site: 1.11 0.74 -2.82; H 176: 0.00 0.00 0.00; In 21: 2.82 1.03 -2.97; In 28: -0.34 -1.03 1.43; O 146: -0.62 0.57 -2.11; In 41: 0.39 -1.01 -3.07; In 31: 0.60 1.80 -0.93; O 165: 2.28 2.90 -1.80; O 94: -0.46 0.83 2.49; O 128: 2.23 1.40 0.50; O 79: 1.67 -1.66 1.46; In 18: -2.45 -0.68 -1.19; O 105: -1.81 -2.15 0.35; O 153: -0.75 -0.07 -4.92; O 161: -0.16 2.85 0.70; O 88: -2.96 0.64 0.32; In 49: -1.69 1.64 -3.63; O 119: -0.50 3.28 -2.29; O 123: 1.04 2.59 -5.43; O 96: 1.00 -2.61 -1.66; In 12: -2.08 2.08 1.52; O 78: 4.02 -0.61 -3.65; In 32: 1.30 1.98 2.35; O 126: 1.25 -2.36 -4.45; O 158: 3.92 2.27 -4.28; O 132: -1.52 -2.00 -2.59; In 26: 2.93 -1.34 -5.22; In 50: 3.46 -0.25 1.26; In 13: 0.36 0.84 -6.48; In 2: 1.27 4.52 -2.64; O 120: 4.68 1.38 -1.75; In 3: -1.02 -3.52 -1.16; O 149: 2.39 0.27 -6.42; In 39: 2.25 -3.19 -0.03; O 168: -1.51 -1.80 3.14", "about_this_form": ["In r²SCAN this form's highest filled level lies over the conduction edge or within 0.3 eV of it, so in a larger cell the band may take its electrons.", "Its H is bonded as at charge +1, and metals nearby trap the two further electrons. Except in Ga-rich films with no In, such forms nearly always lie over their site's form at +1 in HSE06, even with the Fermi level at the conduction edge."], "nuclei": [{"nucleus": "²H of atom 176", "is": "an H on metal", "neighbours_(and_how_many_O_each_metal_has)": "In at 1.80 Å (4 O), In at 2.12 Å (5 O); nearest O at 2.27 and 2.66 Å", "C_Q_MHz": {"r²SCAN": 0.064, "LAK": 0.067, "HSE06": 0.066}, "η": {"r²SCAN": 0.1, "LAK": 0.1, "HSE06": 0.09}}, {"nucleus": "¹⁷O of atom 119", "is": "the most changed O within 4 Å", "neighbours_(and_how_many_O_each_metal_has)": "In at 2.07 Å (5 O), In at 2.19 Å (5 O), In at 2.29 Å (5 O), In at 2.43 Å (6 O)", "from_the_defect_Å": 3.05, "in_the_perfect_film": "In at 2.10 Å (5 O), In at 2.25 Å (6 O), In at 2.27 Å (5 O), In at 2.30 Å (5 O)", "moved_from_there_Å": 0.19, "in_the_perfect_film_in_r²SCAN": {"C_Q_MHz": 2.56, "η": 0.42}, "C_Q_MHz": {"r²SCAN": 2.79, "LAK": 2.62, "HSE06": 2.92}, "η": {"r²SCAN": 0.64, "LAK": 0.66, "HSE06": 0.66}}, {"nucleus": "¹¹⁵In of atom 28", "is": "the nearest metal to an H on metal", "neighbours": "O at 2.10, 2.14, 2.14 and 2.21 Å; H at 1.80 Å; nearest metal In at 3.32 Å", "from_the_defect_Å": 1.8, "in_the_perfect_film": "O at 2.07, 2.10, 2.11, 2.17 and 2.36 Å; nearest metal In at 3.17 Å", "moved_from_there_Å": 0.13, "in_the_perfect_film_in_r²SCAN": {"C_Q_MHz": -131, "η": 0.73}, "C_Q_MHz": {"r²SCAN": -155, "LAK": -156, "HSE06": -161}, "η": {"r²SCAN": 0.77, "LAK": 0.75, "HSE06": 0.76}}, {"nucleus": "¹¹⁵In of atom 21", "is": "a metal with a share of the trapped electrons", "neighbours": "O at 2.11, 2.14, 2.26 and 2.27 Å; nearest metal In at 3.11 Å", "from_the_defect_Å": 1.75, "in_the_perfect_film": "O at 2.05, 2.06, 2.07, 2.16 and 2.17 Å; nearest metal In at 3.18 Å", "moved_from_there_Å": 0.37, "s_electrons_gained_in_r²SCAN": 0.15, "in_the_perfect_film_in_r²SCAN": {"C_Q_MHz": 285, "η": 0.42}, "C_Q_MHz": {"r²SCAN": 317, "LAK": 320, "HSE06": 333}, "η": {"r²SCAN": 0.71, "LAK": 0.8, "HSE06": 0.76}}], "other_atoms_within_4_Å": {"columns": "the atom (and its neighbours), its distance from the defect in Å, C_Q in MHz in the perfect film in r²SCAN, the same here in r²SCAN, LAK and HSE06, and η here in r²SCAN", "rows": ["O 146 (In4) 1.88 2.99 2.48 2.30 2.67 0.53", "In 41 (5 O, was 6 O) 1.91 -273 -247 -239 -259 0.57", "In 31 (5 O and 1 H, was 6 O) 2.12 -141 -153 -155 -164 0.60", "O 165 (In4) 2.66 -2.81 2.62 2.48 2.74 0.38", "O 94 (In4) 2.66 2.11 1.87 1.78 -1.94 0.96", "O 128 (In4) 2.68 1.28 1.48 1.36 1.54 0.54", "O 79 (In3Zn) 2.77 -2.80 -2.46 -2.35 -2.59 0.65", "In 18 (6 O) 2.80 232 325 321 339 0.50", "O 105 (In4) 2.84 1.23 -1.37 -1.26 -1.48 0.41", "O 153 (In3Ga) 2.92 3.60 2.82 2.69 2.89 0.17", "O 161 (In4) 2.94 -2.64 -2.81 -2.64 -2.94 0.67", "O 88 (In3) 3.04 -4.20 -4.16 -3.85 -4.38 0.86", "In 49 (6 O, was 5 O) 3.04 -282 -271 -269 -288 0.67", "O 123 (In2Ga) 3.20 3.66 3.29 3.06 3.53 0.68", "O 96 (In4) 3.25 -1.82 -1.95 -1.75 -2.07 0.85", "In 12 (6 O) 3.31 148 155 154 163 0.37", "O 78 (In3) 3.32 5.68 4.93 4.56 5.32 0.83", "In 32 (5 O) 3.34 -232 -213 -210 -226 0.40", "O 126 (In3Zn) 3.51 3.15 3.35 3.08 3.44 0.69", "O 158 (In3) 3.52 4.52 4.53 4.10 4.83 0.50", "O 132 (In4) 3.61 -1.92 -0.83 -0.79 -0.87 0.78", "In 26 (4 O) 3.67 -113 107 103 113 0.87", "In 50 (6 O) 3.69 79 78 76 84 0.49", "In 13 (5 O) 3.73 -97 -98 -98 -102 0.61", "In 2 (5 O) 3.79 -169 188 186 198 0.60", "O 120 (In3Ga) 3.79 -2.73 -2.02 -1.95 -2.08 0.85", "In 3 (6 O) 3.84 -132 -137 -136 -145 0.89", "O 149 (In3Zn) 3.85 -2.58 -2.87 -2.67 -3.05 0.06", "In 39 (6 O) 3.91 234 173 172 182 0.70", "O 168 (In4) 3.93 -1.49 1.77 1.62 1.88 0.52"]}, "run_times": ["r²SCAN ground state, with core levels and field gradients, in VASP, 2 runs (177 atoms): 698 to 727 s each on 16 vCPUs (AMD EPYC, Intel Xeon).", "LAK ground state, with core levels and field gradients, in VASP (177 atoms): 923 s on 16 vCPUs (Intel Xeon).", "HSE06 ground state, with core levels and field gradients, in VASP (177 atoms): 3,530 s on 16 vCPUs (AMD EPYC)."]}